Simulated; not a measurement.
{"formula": "Ti2TaAl5", "space_group": "I4/mmm", "property": "relaxed structure and formation energy", "method": {"name": "r²SCAN", "program": "dft", "known_error": "On alloys and other crystals with few anions or none in our tests, it missed measured formation enthalpies by 0.05 eV per atom and volumes by 1.5% on average. Its competing phases and elements may have used any of our builds. Put on one zero, their energies agreed within 0.13 meV per atom in nine of ten, but about one magnetic run in fifty ended in another state."}, "notes": ["A learned potential took the relaxation's first steps, and DFT finished it. No distortion of lower symmetry was looked for, except any that an order of spins or orbitals brings, so the crystal may be unstable against one.", "The values with spin–orbit coupling rest on a further run, with no atom moved. All the others leave it out.", "The hull is built from a list of measured and predicted phases of these elements, in the same method. Most of those were relaxed by a learned potential and then loosely by DFT, which in a few left the potential's cell as it was.", "In our tests the cohesive energies of 22 transition metals missed by 0.4 eV per atom on average, and a compound carries its elements' errors in proportion.", "The states at the Fermi level are averaged over about 0.1 eV.", "A label such as Al1 counts that element's sites, in the structure's order.", "The formation energy is relative to ω-Ti (lower in r²SCAN than its usual form), bcc Ta and fcc Al.", "Our list of phases has no other structure of this formula, so none was compared."], "values": {"formation_energy_eV_per_atom": -0.375, "energy_above_hull_meV_per_atom": 60, "cohesive_energy_eV_per_atom": 4.79, "band_gap_eV": 0.0, "states_at_fermi_level_per_eV_per_atom": 0.58, "unenhanced_sommerfeld_coefficient_mJ_per_K2_per_mol_of_atoms": 1.37, "density_g_per_cm3": 5.4, "volume_Å3_per_atom": 15.82, "magnetic_order": "none", "formation_energy_with_spin_orbit_eV_per_atom": -0.373, "band_gap_with_spin_orbit_eV": 0.0, "states_at_fermi_level_with_spin_orbit_per_eV_per_atom": 0.58, "dimensions_of_bonding": 3, "is_polar": false, "nearest_neighbours_Å": {"Ti–Al": 2.75, "Ta–Al": 2.78}, "neighbours": {"Ti": "8 Al (4 at 2.75 and 4 at 2.88 Å) and 4 Ti at 2.79 Å [cuboctahedron]", "Ta": "12 Al (4 at 2.78 and 8 at 2.86 Å) [cuboctahedron]", "Al1": "4 Ta at 2.78 Å and 8 Al at 2.86 Å [cuboctahedron]", "Al2": "4 Ti (2 at 2.75 and 2 at 2.88 Å), 6 Al (4 at 2.78 and 2 at 2.86 Å) and 2 Ta at 2.86 Å [cuboctahedron]"}, "shortest_distances_of_other_pairs_Å": {"Ta–Ta": 3.93}, "lowest_mixture_of_other_formulas": [{"formula": "TiAl2", "space_group": "I4_1/amd", "share_of_atoms": 0.75, "formation_energy_eV_per_atom": -0.471, "structure_is_from": "the Materials Project"}, {"formula": "Ta2Al", "space_group": "P4_2/mnm", "share_of_atoms": 0.15, "formation_energy_eV_per_atom": -0.302, "structure_is_from": "the Materials Project"}, {"formula": "TaAl3", "space_group": "I4/mmm", "share_of_atoms": 0.1, "formation_energy_eV_per_atom": -0.369, "structure_is_from": "the Materials Project"}], "energy_above_that_mixture_meV_per_atom": 60}, "structure": {"cell": {"a": 3.931, "c": 16.383}, "sites": [["Ti", "4e", 0, 0, 0.2446], ["Ta", "2a", 0, 0, 0], ["Al", "2b", 0, 0, 0.5], ["Al", "8g", 0, 0.5, 0.1268]], "relaxed_in": "r²SCAN", "before_relaxation": {"source": "a calculated one from the Alexandria database", "space_group": "I4/mmm", "cell": {"a": 3.947, "c": 16.461}, "sites": [["Ti", "4e", 0, 0, 0.2447], ["Ta", "2a", 0, 0, 0], ["Al", "2b", 0, 0, 0.5], ["Al", "8g", 0, 0.5, 0.127]]}}, "notes_on_the_results": {"notes": ["No lower state came from starting with parallel or opposed spins."]}, "run_times": {"relaxation_and_ground_state": ["The learned potential PET-MAD, first guess at the structure, which DFT may not use (8 atoms): 11 s on 4 vCPUs (AMD EPYC).", "r²SCAN single point, 10 runs (8 atoms): from 6 s (243 k-points, light settings) to 19 s (243 k-points, spin-polarised, light settings) on 4 vCPUs (Intel Xeon), summing to 1.7 min.", "r²SCAN single point, 4 runs (16 atoms, spin-polarised, light settings): from 5 s (196 k-points) to 17 s (200 k-points) on 16 vCPUs, summing to 45 s.", "r²SCAN relaxation (8 atoms, 400 k-points, 6 steps): 19 s on 4 vCPUs (Intel Xeon).", "r²SCAN single point with band energies (8 atoms, 400 k-points, bands at 157 k-points): 21 s on 4 vCPUs (Intel Xeon).", "r²SCAN single point with density of states (8 atoms, 144 k-points, 1,152-point k-mesh for the density of states): 16 s on 4 vCPUs (Intel Xeon).", "r²SCAN+SOC single point with density of states (8 atoms, 144 k-points, 1,152-point k-mesh for the density of states): 12 s on 16 vCPUs (Intel Xeon).", "Together these used 26 vCPU-minutes."]}}